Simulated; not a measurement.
{"formula": "Pd8Te", "space_group": "I4/mmm", "property": "dilute substitutional solute", "of": {"solute": "Mg"}, "method": {"name": "r²SCAN supercell, relaxed in a fixed cell and corrected for its strain", "program": "dft", "known_error": "In pure non-magnetic metals, plain r²SCAN missed 22 measured heats of solution by 0.13 eV on average and up to 0.5, 32 changes of volume by 0.6 Å³ and up to 3.8, with transition metals' the worst, and 18 bindings with a vacancy by 0.07 eV and up to 0.2, and all three heats at saturation were 0.3 to 0.7 eV too high; no compound was checked."}, "notes": ["One atom of Mg took the place of one of Te or Pd in a supercell of 54 atoms that repeats every 9.3 Å, and the atoms were relaxed in the fixed cell. Each of three unlike sites was calculated.", "An element's sites are numbered in the order in which the structure lists them.", "The values leave out spin–orbit coupling."], "structure": {"cell": {"a": 8.32, "c": 4.049}, "sites": [["Pd", "8h", 0.3314, 0.3314, 0], ["Pd", "8i", 0.3343, 0, 0], ["Te", "2a", 0, 0, 0]], "relaxed_in": "r²SCAN", "starting_structure": "a calculated one from the Alexandria database"}, "values": {"replaces": "Te", "heat_of_solution_from_its_element_eV": -2.21, "chemical_potential_of_the_replaced_atom_for_that_heat_from_its_element_eV": -1.25, "heat_of_solution_at_saturation_eV": -0.11, "change_of_volume_Å3_per_solute_atom": -4.9}, "ground_state": {"method": "r²SCAN", "program": "dft", "energy_above_hull_meV_per_atom": 12, "magnetic_order": "none"}, "notes_on_the_results": {"notes": ["Its heat of solution on Te is −2.21 eV, counted from hcp Mg (space group P6_3/mmc), so dissolving it gives off heat. That is for the growth of the host that favours the solute most, with a chemical potential, counted from the element at 0 K, of −1.25 eV for Te, in equilibrium with elemental Pd and solid Pd₅Te (structure by analogy). The heat would be −1.79 eV on Pd2 and −1.73 eV on Pd1, in the growth that favours each. At saturation the heat on Te is −0.11 eV, with chemical potentials, counted from the elements at 0 K, of −2.10 eV for Mg and −1.25 eV for Te, in equilibrium with elemental Pd, solid Pd₅Te (structure by analogy) and solid MgPd₇ (structure by analogy). That heat depends on how stable solid Pd₅Te and solid MgPd₇ really are, for which only a predicted structure was used. With little or no cost even then, it may dissolve far beyond the dilute limit, or form a compound that isn't listed.", "With the Mg on Te, relaxing moves the nearest atoms: 12 Pd by 0.02 Å inwards on average. The Mg stays on the site, and as nearest neighbours has 12 Pd at 2.79 Å. By the cell's stress and the host's bulk modulus, each atom of Mg would shrink the crystal by 4.9 Å³, or 32% of a mean atom's volume. This state has no moments, and no run started with one on the solute.", "On Pd2 the Mg would change the volume by +2.1 Å³, and has 11 Pd at 2.67 to 2.84 Å and 1 Te at 3.09 Å. On Pd1 it would change the volume by +1.8 Å³, and has 10 Pd at 2.66 to 2.82 Å and 2 Te at 3.10 Å.", "No site between the atoms was calculated. Each cell was relaxed again after the Mg had been pushed 0.3 Å off its place, so that no symmetry could hold it. That gained no more than 0.02 eV. A lower form may still have been missed. Zero-point motion and the entropy of vibrations are left out."]}, "run_times": {"this_property": ["Choice of a supercell: 2 s on 16 vCPUs (AMD EPYC).", "r²SCAN single point (9 atoms, 1,050 k-points): 77 s on 4 vCPUs (AMD EPYC 9R45).", "r²SCAN single point, 8 runs: from 37 s (54 atoms, 24 k-points, spin-polarised) to 7.7 min (54 atoms, 175 k-points) on 16 vCPUs, summing to 25 min.", "r²SCAN relaxation in a fixed cell, 9 runs (54 atoms, 24 k-points): from 55 s to 2.7 min (both of those: 4 steps) on 16 vCPUs (Intel Xeon), summing to 14 min.", "Together these used 11 vCPU-hours.", "Its runs, timed or not, include those on the perfect crystal, but not any shared ones behind its elements' energies and its competing phases."]}}